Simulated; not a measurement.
{"formula": "Ga8As7P", "space_group": "F-43m", "property": "phonon spectrum", "method": {"name": "harmonic phonons by finite displacements in r²SCAN", "program": "The DFT code for the forces and phonopy 4.13 for the interpolation, with our own scripts for the force constants and sums", "known_error": "In our tests of r²SCAN on insulators without moments, the highest optical frequency at Γ, without any longitudinal shift, was typically 1.3% from the measured one (91 crystals) and the entropy at 298 K 1.2% (62), with nine in ten within about 6 and 4%, but one soft polar mode was 30% too low."}, "notes": ["The force constants are from frozen waves at 3 distinct wavevectors, on a superlattice that is at least 15 Å across.", "The LO–TO splitting is from Born charges and ε∞ found by perturbation theory with r²SCAN.", "The optical frequencies at Γ are without the shift of the longitudinal modes.", "The sums over the modes are given whether or not the crystal survives to each temperature, and leave out anharmonicity and thermal expansion.", "An instability between the calculated wavevectors could be missed, as could a weak one to a uniform strain.", "The Debye temperature is that of a Debye spectrum with the same mean frequency, and can lie far from the usual one, which rests on the sound waves.", "The dispersion's lines are in the reciprocal axes of the conventional cell, and run from Γ up to the wave that doubles the primitive cell. A point with * is interpolated, which is least sure for the lowest branches, and can make a real mode imaginary. At ζ = 0 the longitudinal modes have their shift for that direction.", "The remaining notes are on the crystal's structure and ground state.", "The gap in r²SCAN is typically 20 to 30% too narrow, by our tests."], "values": {"has_imaginary_modes": false, "highest_frequency_cm-1": 349, "optical_frequencies_at_gamma_cm-1": [65, 65, 65, 65, 65, 67, 67, 67, 84, 84, 84, 88, 88, 88, 209, 214, 214, 214, 229, 229, 229, 235, 239, 239, 239, 242, 242, 242, 249, 249, 249, 255, 255, 255, 260, 260, 261, 261, 261, 267, 267, 267, 336, 336, 336], "highest_longitudinal_frequency_at_gamma_cm-1": 344, "frequencies_at_zone_boundary_cm-1": {"L": [54, 54, 56, 56, 80, 80, 80, 82, 86, 86, 107, 107, 107, 110, 110, 115, 131, 137, 181, 182, 182, 188, 188, 188, 235, 235, 235, 238, 240, 240, 248, 253, 253, 256, 258, 258, 261, 261, 263, 263, 266, 268, 268, 272, 275, 337, 337, 348], "X": [73, 73, 73, 73, 76, 77, 82, 82, 104, 104, 107, 109, 110, 110, 117, 121, 134, 141, 161, 166, 166, 167, 204, 205, 206, 206, 237, 239, 239, 241, 249, 254, 254, 255, 256, 256, 257, 257, 258, 258, 270, 271, 271, 277, 279, 339, 339, 349]}, "dispersion_cm-1": {"(ζ, 0, 0)": {"ζ = 0": [0, 0, 0, 65, 65, 65, 65, 65, 67, 67, 67, 84, 84, 84, 88, 88, 88, 209, 214, 214, 214, 229, 229, 229, 235, 239, 239, 239, 242, 242, 242, 249, 249, 249, 255, 255, 255, 260, 260, 261, 261, 261, 267, 267, 282, 336, 336, 344], "ζ = 1/2*": [43, 43, 71, 71, 72, 72, 72, 83, 84, 84, 86, 86, 87, 96, 96, 99, 104, 186, 189, 191, 191, 194, 217, 217, 222, 223, 240, 242, 242, 243, 250, 252, 252, 256, 257, 257, 257, 259, 263, 263, 263, 266, 266, 266, 282, 337, 337, 346], "ζ = 1": [73, 73, 73, 73, 76, 77, 82, 82, 104, 104, 107, 109, 110, 110, 117, 121, 134, 141, 161, 166, 166, 167, 204, 205, 206, 206, 237, 239, 239, 241, 249, 254, 254, 255, 256, 256, 257, 257, 258, 258, 270, 271, 271, 277, 279, 339, 339, 349]}, "(ζ, ζ, 0)": {"ζ = 0": [0, 0, 0, 65, 65, 65, 65, 65, 67, 67, 67, 84, 84, 84, 88, 88, 88, 209, 214, 214, 214, 229, 229, 229, 235, 239, 239, 239, 242, 242, 242, 249, 249, 249, 255, 255, 255, 260, 260, 261, 261, 261, 267, 267, 282, 336, 336, 344], "ζ = 1/2*": [45, 66, 68, 71, 82, 82, 85, 85, 89, 91, 95, 99, 99, 101, 103, 106, 115, 162, 166, 183, 184, 191, 193, 208, 217, 228, 228, 241, 242, 249, 253, 254, 256, 256, 257, 258, 258, 259, 263, 263, 264, 266, 268, 269, 277, 337, 340, 345], "ζ = 1": [73, 73, 73, 73, 76, 77, 82, 82, 104, 104, 107, 109, 110, 110, 117, 121, 134, 141, 161, 166, 166, 167, 204, 205, 206, 206, 237, 239, 239, 241, 249, 254, 254, 255, 256, 256, 257, 257, 258, 258, 270, 271, 271, 277, 279, 339, 339, 349]}, "(ζ, ζ, ζ)": {"ζ = 0": [0, 0, 0, 65, 65, 65, 65, 65, 67, 67, 67, 84, 84, 84, 88, 88, 88, 209, 214, 214, 214, 229, 229, 229, 235, 239, 239, 239, 242, 242, 242, 249, 249, 249, 255, 255, 255, 260, 260, 261, 261, 261, 267, 267, 282, 336, 336, 344], "ζ = 1/4*": [32, 32, 64, 64, 70, 71, 72, 72, 85, 85, 85, 87, 88, 88, 96, 96, 100, 184, 197, 199, 199, 208, 208, 209, 236, 237, 237, 240, 242, 242, 249, 253, 253, 257, 257, 258, 259, 259, 259, 262, 264, 264, 265, 265, 281, 337, 337, 346], "ζ = 1/2": [54, 54, 56, 56, 80, 80, 80, 82, 86, 86, 107, 107, 107, 110, 110, 115, 131, 137, 181, 182, 182, 188, 188, 188, 235, 235, 235, 238, 240, 240, 248, 253, 253, 256, 258, 258, 261, 261, 263, 263, 266, 268, 268, 272, 275, 337, 337, 348]}}, "density_of_states": {"bin_width_cm-1": 20, "percent_of_modes": [0, 1, 2, 9, 14, 9, 1, 2, 3, 7, 4, 7, 21, 14, 1, 0, 3, 3]}, "mean_frequency_cm-1": 190, "mean_frequency_by_element_cm-1": {"Ga": 177, "As": 189, "P": 302}, "debye_temperature_of_the_mean_frequency_K": 364, "widest_gap_cm-1": 54, "branch_groups": [{"branches": 45, "range_cm-1": [0, 282], "kinetic_energy_percent": {"Ga": 52, "As": 47}}, {"branches": 3, "range_cm-1": [336, 349], "kinetic_energy_percent": {"P": 81, "Ga": 18}}], "zero_point_energy_meV_per_atom": 35.3, "vibrational_free_energy_meV_per_atom": {"50 K": 35, "100 K": 31, "200 K": 14, "298 K": -13, "600 K": -140, "1000 K": -368}, "vibrational_entropy_J_per_K_mol_atoms": {"50 K": 3.2, "100 K": 10.1, "200 K": 22.5, "298 K": 31.3, "600 K": 48.0, "1000 K": 60.6}, "isochoric_heat_capacity_J_per_K_mol_atoms": {"50 K": 6.3, "100 K": 14.1, "200 K": 21.0, "298 K": 23.0, "600 K": 24.4, "1000 K": 24.8}, "isochoric_specific_heat_at_298_K_J_per_g_K": 0.331, "mean_on_site_force_constant_N_per_m": {"Ga": 155, "As": 184, "P": 179}, "rms_displacement_along_one_axis_at_298_K_Å": {"Ga": 0.091, "As": 0.084, "P": 0.083}, "rms_displacement_along_one_axis_at_0_K_Å": {"Ga": 0.043, "As": 0.04, "P": 0.047}}, "structure": {"cell": {"a": 11.278}, "sites": [["Ga", "16e", 0.1251, 0.1251, 0.1251], ["Ga", "16e", 0.6227, 0.6227, 0.6227], ["As", "4a", 0, 0, 0], ["As", "24g", -0.0001, 0.25, 0.25], ["P", "4b", 0.5, 0.5, 0.5]], "relaxed_in": "r²SCAN", "starting_structure": "an ordered model of a disordered alloy, made by putting other elements into a structure from the Materials Project or the Crystallography Open Database and relaxing it with the learned potential PET-OMat"}, "ground_state": {"method": "r²SCAN", "program": "dft", "energy_above_hull_meV_per_atom": 3, "magnetic_order": "none"}, "notes_on_the_results": {"notes": ["The zone's boundary is listed only where a wave doubles the cell. The softest mode there has 50% of its kinetic energy on Ga and 49% on As, and moves the atoms mostly across the wavevector."]}, "run_times": {"this_property": ["r²SCAN single point (16 atoms, 4×4×4 k-mesh): 26 s on 4 vCPUs (AMD EPYC).", "r²SCAN single point, 26 runs: from 16 s (16 atoms, 4×4×4 k-mesh) to 36 s (32 atoms, 32 k-points) on 16 vCPUs (AMD EPYC), summing to 11 min.", "r²SCAN DFPT permittivity and Born charges with their ground state (16 atoms, 4×4×4 k-mesh, 7×7×7 k-mesh for the density and further k-points of its own for the field's response): 45 s on 16 vCPUs (AMD EPYC).", "phonopy, phonon spectrum and thermal properties from given force constants (16 atoms): 3 s on 4 vCPUs (AMD EPYC).", "phonopy, phonon density of states from given force constants (16 atoms): 2 s on 4 vCPUs (AMD EPYC).", "phonopy, phonon dispersion from given force constants (16 atoms): 2 s on 4 vCPUs (AMD EPYC).", "Together these used 3.2 vCPU-hours."]}}